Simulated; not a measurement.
{"formula": "Cr3N2", "space_group": "C2/m", "property": "magnetic ground state among collinear orders", "method": {"name": "r²SCAN", "program": "dft", "known_error": "On metals of V to Ni other than oxides and halides in our tests, it told rightly whether a magnet has a net moment or is an antiferromagnet in 82 of 96, made strong magnets' net moments 14% too large on average, and gave moments to 13 of 22 that have no magnetic order. Its competing phases and elements may have used any of our builds. Put on one zero, their energies agreed within 0.13 meV per atom in nine of ten, but about one magnetic run in fifty ended in another state."}, "notes": ["The moments are spins alone, and a site's is that within a sphere whose radius is about 0.4 of its atom's shortest bond.", "A label such as Cr1 counts that element's sites, in the structure's order.", "Plain r²SCAN's moments in the antiferromagnetic metals that we tested were about right where the measured ones are large, but 1 to 2 μB too high where those are about 2 μB or less. Plain r²SCAN also gives moments, small or large, to many metals that have no magnetic order.", "r²SCAN puts the magnetic metals Cr, Fe and Co too low in energy beside many of their compounds, so this crystal's energy above the hull may be too high."], "caution": "Some of these results are doubtful; see the notes after them.", "structure": {"cell": {"a": 13.647, "b": 2.843, "c": 7.723, "beta": 104.27}, "sites": [["Cr", "2a", 0, 0, 0], ["Cr", "4i", 0.0444, 0, 0.6663], ["Cr", "4i", 0.3046, 0, 0.3922], ["Cr", "4i", 0.3295, 0, 0.065], ["Cr", "4i", 0.367, 0, 0.7256], ["N", "4i", 0.1104, 0, 0.4662], ["N", "4i", 0.1991, 0, 0.1481], ["N", "4i", 0.4793, 0, 0.1705]], "relaxed_in": "r²SCAN", "starting_structure": "a calculated one from the Alexandria database"}, "values": {"magnetic_order": "antiferromagnetic", "kind_of_order_is_decided_in_this_method": true, "net_moment_μB_per_formula_unit": 0.0, "site_moments_μB": {"Cr1": [2.49, -2.49], "Cr2": [1.77, -1.77], "Cr3": [1.81, -1.81], "Cr4": [2.0, -2.0], "Cr5": [2.18, -2.18], "N1": [0.04, -0.04], "N3": [0.04, -0.04]}, "list_of_orders": [{"order": "the ground state's order (spins opposed in all of the Cr3–Cr5 pairs at 2.57 Å, all of the Cr2–Cr3 pairs at 2.58 Å, none of the Cr4–Cr5 pairs at 2.66 Å, all of the Cr4–Cr4 pairs at 2.68 Å, all of the Cr4–Cr5 pairs at 3.69 Å, all of the Cr3–Cr5 pairs at 3.83 Å, all of the bridged Cr3–Cr4 pairs at 3.90 Å and none of the Cr4–Cr5 pairs at 4.03 Å)", "energy_meV_per_magnetic_atom": -69}, {"order": "spins opposed in all of the Cr3–Cr5 pairs at 2.57 Å, all of the Cr2–Cr3 pairs at 2.58 Å, none of the Cr4–Cr5 pairs at 2.66 Å, none of the Cr4–Cr4 pairs at 2.68 Å, none of the Cr4–Cr5 pairs at 3.69 Å, all of the Cr3–Cr5 pairs at 3.83 Å, none of the bridged Cr3–Cr4 pairs at 3.90 Å and none of the Cr4–Cr5 pairs at 4.03 Å", "energy_meV_per_magnetic_atom": -60}, {"order": "spins opposed in all of the Cr3–Cr5 pairs at 2.57 Å, half of the Cr2–Cr3 pairs at 2.58 Å, all of the Cr4–Cr5 pairs at 2.66 Å, half of the Cr4–Cr4 pairs at 2.68 Å, half of the Cr4–Cr5 pairs at 3.69 Å, none of the Cr3–Cr5 pairs at 3.83 Å, half of the bridged Cr3–Cr4 pairs at 3.90 Å and none of the Cr4–Cr5 pairs at 4.03 Å", "energy_meV_per_magnetic_atom": -53}, {"order": "spins opposed in all of the Cr3–Cr5 pairs at 2.57 Å, all of the Cr2–Cr3 pairs at 2.58 Å, all of the Cr4–Cr5 pairs at 2.66 Å, all of the Cr4–Cr4 pairs at 2.68 Å, none of the Cr4–Cr5 pairs at 3.69 Å, all of the Cr3–Cr5 pairs at 3.83 Å, all of the bridged Cr3–Cr4 pairs at 3.90 Å and all of the Cr4–Cr5 pairs at 4.03 Å", "energy_meV_per_magnetic_atom": -7.0}, {"order": "spins opposed in none of the Cr3–Cr5 pairs at 2.57 Å, all of the Cr2–Cr3 pairs at 2.58 Å, none of the Cr4–Cr5 pairs at 2.66 Å, none of the Cr4–Cr4 pairs at 2.68 Å, none of the Cr4–Cr5 pairs at 3.69 Å, none of the Cr3–Cr5 pairs at 3.83 Å, none of the bridged Cr3–Cr4 pairs at 3.90 Å and none of the Cr4–Cr5 pairs at 4.03 Å", "energy_meV_per_magnetic_atom": 0}]}, "ground_state": {"method": "r²SCAN", "program": "dft", "energy_above_hull_meV_per_atom": 265}, "notes_on_the_results": {"notes": ["By their coarse meshes of k-points, the list's energies can be several meV off.", "Another structure of this formula, one from the Materials Project in space group I4/mmm, lies 182 meV per atom below the crystal.", "Spins are opposed in all of the Cr3–Cr5 pairs at 2.50 Å and in all of the Cr2–Cr2 pairs at 2.56 Å. The pairs that N bridges at over 140° are Cr–N–Cr at 3.98 Å (144 to 178°) and 4.06 Å (179°), all parallel.", "This is the lowest state found from 70 collinear starts. The list's distances and energies, per Cr, are from rougher runs with fewer k-points, on the structure relaxed from parallel spins. With the two compared states relaxed and with the full k-points, this state lies 92 meV per Cr below the state that parallel spins led to. Some spins of a parallel start turned over by themselves, so there is no relaxed parallel state to compare with. The list leaves out further states, from −52 up."]}}